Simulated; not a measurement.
{"formula": "CdZn4Se5", "space_group": "I-4m2", "property": "Pockels effect", "method": {"name": "r²SCAN perturbation theory for χ⁽²⁾, the Raman tensors, the Born charges and the vibrations at Γ, in a clamped cell at 0 K and at low optical frequency", "program": "The DFT code, with our own scripts for combining those by Veithen, Gonze and Ghosez's formula", "known_error": "In our tests on ten bulk crystals with gaps over 1.5 eV in r²SCAN, a main entry was typically 16% from the measured one and 0.6 to 1.3 times it, but three or four times off against films of AlN and GaN, and other entries were rougher."}, "notes": ["r is in Voigt's notation, with x, y and z along a, b and c. Symmetry gives the entries that aren't listed, and all change sign in the inverted crystal.", "Each largest value is over all polarisations of the light and directions of the field. The field's sense, which isn't given, is the one that makes r positive, and its parts' signs follow that.", "A field E changes the refractive index n by −n³rE/2.", "The remaining notes are on the crystal's structure and ground state.", "The gap in r²SCAN is typically 20 to 30% too narrow, by our tests."], "caution": "The crystal's structure or ground state is in some doubt; see the notes after the results.", "values": {"largest_r_pm_per_V": 3.3, "largest_n3r_pm_per_V": 54.3, "largest_n3r_over_the_permittivity_along_the_field_pm_per_V": 5.59, "of_the_largest_r": {"light_polarised": "at θ = 53° from z and φ = 0° from x", "field": "at θ = 58° from z and φ = 0° from x", "electrons_part_pm_per_V": 2.84, "ions_part_pm_per_V": 0.46, "clamped_permittivity_along_the_field": 9.72, "vibrations_that_give_most": [{"frequency_cm-1": 42, "part_pm_per_V": 0.13, "kinetic_energy": "42% on Cd, 38% on Se and 21% on Zn"}, {"frequency_cm-1": 200, "part_pm_per_V": 0.13, "kinetic_energy": "51% on Zn and 49% on Se"}, {"frequency_cm-1": 175, "part_pm_per_V": 0.07, "kinetic_energy": "68% on Se and 30% on Cd"}]}, "r_pm_per_V": {"r51": 2.92, "r13": 2.72}, "electrons_parts_pm_per_V": {"r51": 2.46, "r13": 2.48}, "ions_parts_pm_per_V": {"r51": 0.46, "r13": 0.24}, "refractive_indices_for_light_polarised": {"across c": 2.541, "along c": 2.55}}, "structure": {"cell": {"a": 4.057, "c": 28.986}, "sites": [["Cd", "2a", 0, 0, 0], ["Zn", "4e", 0, 0, 0.2019], ["Zn", "4e", 0, 0, 0.3944], ["Se", "2c", 0, 0.5, 0.25], ["Se", "4f", 0, 0.5, 0.0578], ["Se", "4f", 0, 0.5, 0.6537]], "relaxed_in": "r²SCAN", "starting_structure": "a calculated one from the Materials Project"}, "ground_state": {"method": "r²SCAN", "program": "dft", "energy_above_hull_meV_per_atom": 9, "magnetic_order": "none"}, "notes_on_the_results": {"notes": ["The electrons' response keeps r²SCAN's own gap, which is about 1.6 eV on its k-mesh, though a mesh can miss the band edges. The cell is clamped, as above its acoustic resonances, so the part that a piezoelectric strain adds is left out.", "The product n³r is largest for about the same light and field as r.", "The ratio of n³r to the clamped permittivity along the field is largest for about the same light and field as r.", "The remaining notes are on the crystal's structure and ground state.", "Learned potentials relaxed some other structures of this formula and put them higher, and DFT didn't calculate them, so one may still be lower."]}, "run_times": {"this_property": ["r²SCAN DFPT Raman tensors and χ⁽²⁾ with their ground state (10 atoms, 49 k-points, 392-point k-mesh for the density and further k-points of its own for the field's response): 9.5 min on 16 vCPUs (AMD EPYC).", "r²SCAN DFPT Γ-point phonons, permittivity and Born charges with their ground state (10 atoms, 81 k-points, 200-point k-mesh for the density and further k-points of its own for the field's response): 99 s on 16 vCPUs (AMD EPYC).", "Together these used 3.0 vCPU-hours."]}}